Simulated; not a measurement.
{"formula": "Li3HoSb2", "space_group": "P-3m1", "property": "point defect", "of": {"defect": "Mg on Ho's site"}, "method": {"name": "HSE06 supercell at one k-point, with the atoms held where r²SCAN left them after a search in PBEsol, and corrected for its size", "program": "VASP 6.6.1, with our DFT code for the band gap and the permittivities, and pydefect 0.10.1 for the correction", "known_error": "Only two deep acceptors' levels were checked, which were 0.06 and 0.13 eV deeper than measured; those tests had no host whose gap r²SCAN closes."}, "notes": ["Charges from +1 to −1 were calculated, in a supercell of 54 atoms whose images lie 10.6 Å apart. There, at one mean-value k-point, away from Γ, VASP relaxed eight defect structures with PBEsol, and then, with r²SCAN, the best at each charge that the defect held. A relaxation stops, often at its first step in the second functional, once it is predicted to gain under 4 meV more in the first or 8 meV in the second, and that gain is counted. One that runs out of steps may have up to 50 meV left. The size correction (after Kumagai and Oba) uses a static permittivity of 24 to 27 by axis, from our DFT code's perturbation theory with r²SCAN. That functional gives this crystal next to no gap, so the permittivity is a rough one, from a coarse k-mesh that avoids the points of high symmetry.", "A shallow level's depth isn't the hybrid's own, since the model takes its mass and permittivity from the study in r²SCAN.", "The remaining notes are on the crystal's structure and ground state.", "Ho is calculated as trivalent, with its 4f electrons held in the core, so their moment and levels are left out. Its PAW file is pslibrary's, regenerated with an added f projector that was set by agreement with VASP.", "The ground state's values with spin–orbit coupling are our DFT code's without it, plus the changes that VASP finds in r²SCAN, since our DFT code can't add it with our PAW files that hold 4f electrons in the core."], "caution": "Some of these results are doubtful; see the notes after them.", "structure": {"cell": {"a": 4.519, "c": 7.15}, "sites": [["Li", "1a", 0, 0, 0], ["Li", "2d", "1/3", "2/3", 0.1478], ["Ho", "1b", 0, 0, 0.5], ["Sb", "2d", "1/3", "2/3", 0.7469]], "relaxed_in": "r²SCAN", "starting_structure": "a calculated one from the Materials Project"}, "values": {"host_band_gap_eV": 0.14, "stable_charges": [0, -1], "transition_levels": [{"charges": "0/-1", "above_valence_band_eV": 0.0, "below_conduction_band_eV": 0.14, "kind": "shallow acceptor"}]}, "ground_state": {"method": "r²SCAN", "program": "our DFT code", "energy_above_hull_meV_per_atom": 0, "magnetic_order_without_4f_moments": "none"}, "notes_on_the_results": {"notes": ["VASP then ran HSE06 on two of the defect's structures and on the perfect cell, with the atoms held. Those are the states that were stable in r²SCAN or might become so, and the hybrid hasn't tested any other charge. The valence-band top is the perfect cell's highest level, moved by r²SCAN's step from its k-point to the true top, and the gap of 0.1 eV is HSE06's by our DFT code. Spin–orbit coupling is left out, and may narrow that gap by up to a few tenths of an eV. The 4f electrons of Ho are held in the core, so any band edge, level or trapping that they would bring is left out.", "As the Fermi level rises through the gap, the defect's charge goes from 0 to −1. (0/−1) is shallow: no deeper state of its hole was found, and a hydrogen-like model with a calculated band mass of 0.23 free-electron masses binds it by under 0.01 eV. No positive state was found to be stable in the gap.", "Counting from the valence-band top, the study from r²SCAN's energies, in the same gap, has (0/−1) shallow, under 0.01 eV from the valence-band top by a hydrogen-like model.", "At a charge of −1, it has 6 Sb at 3.15 Å and 8 Li at 3.47 to 3.61 Å, where Ho had 6 Sb at 3.15 Å and 8 Li at 3.57 to 3.63 Å.", "In HSE06 some of the charge is in a band at a charge of 0, so that state is left out.", "These further numbers aren't settled. A state at a charge of 0 isn't counted, since some of the charge is in a band. If it is counted, then by HSE06's own states, at 0 and −1, (0/−1) lies 0.15 eV inside the valence band. The energy of so spread a hole depends on the cell. At its one k-point, the perfect crystal's highest filled level lies 0.38 eV below the valence-band top, and the hole gains up to 0.11 eV by exchange with itself.", "With so narrow a gap in r²SCAN the bands are far from parabolic, so the band mass is rough, and so is a shallow level's depth. Only the nearest neighbours are listed, so longer bonds may be left out.", "In r²SCAN the crystal's bands meet or nearly do, so its step to the valence-band top is rough.", "The remaining notes are on the crystal's structure and ground state.", "The ground state's bands, in r²SCAN, touch or overlap only slightly, and that functional can close a real gap."]}, "run_times": {"this_property": ["Our DFT code, r²SCAN single point, 2 runs (6 atoms): 8 s (100 k-points) and 14 s (384 k-points) on 4 vCPUs (Intel Xeon).", "Our DFT code, HSE06 single point with band energies (6 atoms, 144 k-points, bands at 3 k-points): 39 s on 16 vCPUs (Intel Xeon).", "Our DFT code, r²SCAN single point with band energies (6 atoms, 196 k-points, bands at 4 k-points): 10 s on 4 vCPUs (Intel Xeon).", "Our DFT code, r²SCAN DFPT permittivity and Born charges with their ground state (6 atoms, 75 k-points): 3.1 min on 4 vCPUs (Intel Xeon).", "Our DFT code, r²SCAN DFPT Γ-point phonons with their ground state (6 atoms, 75 k-points): 7.6 min on 4 vCPUs (Intel Xeon).", "pydefect, finite-size charge corrections, 8 runs: 2 s each on 4 vCPUs, summing to 16 s.", "Its runs, timed or not, include those on the perfect crystal, and the semilocal search for the defect's structures."]}}